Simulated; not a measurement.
{"formula": "Ag5PTe2S4", "space_group": "Amm2", "property": "orbital make-up of the electronic states", "method": {"name": "r²SCAN, with Löwdin's projections of the states", "program": "our DFT code", "known_error": "In our tests on 61 crystals, our DFT code and VASP agreed within 0.05 eV on a centre and 1 point on a share nine times in ten, but another choice of orbitals often changes a share by 10 to 60% of itself, and typically moves a centre by 0.1 eV, or by 0.3 for an early metal's d and 0.7 for a metal's p."}, "notes": ["Our DFT code projects the states on free atoms' orbitals, made orthogonal by Löwdin's method, and our own script averages over energy, so counts and shares are approximate.", "A shell's centre is the mean energy of the middle 80% of its filled states, over all its element's atoms, and its marks are the means around their 10% and 90% points. Its count includes its share of the bonds, so a formally empty shell has one too.", "Energies are from the Fermi level, and states are counted down to −12 eV, or −17 for P 3p, Te 5s, Te 5p and S 3p. A shell may have gaps between its marks, so its centre is a mean and needn't be a level. Weight in a distant band can pull a mark far out, and the centre too.", "Densities of states are of both spins, and are converged to about 5%, except beside narrow peaks and in dips. Those at the Fermi level are averaged over about 0.1 eV, so beside a steep edge they take in its tail.", "The rest of the states lies in shells that aren't named, such as most elements' outer s, or in no orbital, as between the atoms. Most metals' empty p shells aren't projected on, so their neighbours' counts and shares take in part of that weight.", "These states are calculated without spin–orbit coupling, which would split Te 5p.", "The remaining notes are on the crystal's structure and ground state.", "r²SCAN puts Cu's and Ag's filled d levels too high, so such a compound's gap is typically 0.6 to 1.1 eV too narrow, and can close."], "caution": "The crystal's structure or ground state is in some doubt; see the notes after the results.", "structure": {"cell": {"a": 8.122, "b": 11.339, "c": 6.024}, "sites": [["Ag", "2a", 0, 0, 0], ["Ag", "8f", 0.2972, 0.1884, 0.4881], ["P", "2b", 0.5, 0, 0.0679], ["Te", "4d", 0, 0.205, 0.7283], ["S", "4c", 0.289, 0, 0.2592], ["S", "4e", 0.5, 0.1476, 0.8657]], "relaxed_in": "r²SCAN", "starting_structure": "a calculated one from the Alexandria database"}, "values": {"filled_shells": {"Ag 4d": {"electrons_per_atom": 9.9, "centre_eV": -3.93, "lower_mark_eV": -5.0, "upper_mark_eV": -2.4}, "P 3p": {"electrons_per_atom": 2.8, "centre_eV": null, "lower_mark_eV": null, "upper_mark_eV": -4.0}, "Te 5s": {"electrons_per_atom": 1.9, "centre_eV": -11.3, "lower_mark_eV": -12.3, "upper_mark_eV": -6.8}, "Te 5p": {"electrons_per_atom": 4.5, "centre_eV": -2.74, "lower_mark_eV": -5.3, "upper_mark_eV": -0.5}, "S 3p": {"electrons_per_atom": 4.7, "centre_eV": -3.93, "lower_mark_eV": -7.2, "upper_mark_eV": -1.3}}, "states_at_the_fermi_level_per_eV_per_atom": 0.047, "mean_states_per_eV_per_atom_in_ranges_from_the_fermi_level": {"−1.5 to 0 eV": 0.45, "−0.3 to 0 eV": 0.24, "0 to 0.3 eV": 0.048, "0 to 1.5 eV": 0.11}, "shares_at_the_fermi_level_percent": {"Te 5p": 60, "Ag 4d": 17, "S 3p": 12, "Te 5s": 1, "the rest": 9}, "states_at_the_fermi_level_per_eV_per_atom_of_its_element": {"Ag 4d": 0.02, "P 3p": 0.002, "Te 5s": 0.003, "Te 5p": 0.17, "S 3p": 0.017}}, "ground_state": {"method": "r²SCAN", "program": "our DFT code", "energy_above_hull_meV_per_atom": 61, "magnetic_order": "none"}, "notes_on_the_results": {"notes": ["Part of P 3p lies far down, among the s bands, which pull its lower mark down to −14.2 eV, and can pull its centre too, which comes out at −8.76 eV, so neither is given as a value.", "Within 1.5 eV of the Fermi level the density of states, per eV and atom and averaged over about 0.1 eV, is highest (0.75) at −1.35 eV. Within 1.5 eV of the Fermi level it is lowest (0.028) at +0.05 eV.", "The remaining notes are on the crystal's structure and ground state.", "Started from a learned potential's guess instead, DFT relaxes the crystal into another form, with space group Amm2 and 23.53 Å³ per atom, which is 11 meV per atom lower, and which the energy above the hull doesn't count."]}, "run_times": {"this_property": ["Our DFT code, r²SCAN single point with density of states (12 atoms, 144 k-points, 1,352-point k-mesh for the density of states): 72 s on 16 vCPUs (AMD EPYC)."]}}